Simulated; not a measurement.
{"formula": "Sc2MoMn5B2", "space_group": "P4/mbm", "property": "a calculation that gave no result", "of": {"calculation": "magnetocrystalline anisotropy", "settings": {"functional": "r2SCAN", "self-consistent": false}}, "method": {"name": "magnetocrystalline anisotropy, for the crystal as relaxed in r²SCAN", "program": "dft"}, "notes": ["The remaining notes are on the crystal's structure and ground state.", "r²SCAN can give a metal moments that are too large, or that the real one lacks, and can choose the wrong order."], "structure": {"cell": {"a": 9.116, "c": 3.128}, "sites": [["Sc", "4g", 0.1754, 0.6754, 0], ["Mo", "2a", 0, 0, 0], ["Mn", "2c", 0, 0.5, 0.5], ["Mn", "8j", 0.0683, 0.2194, 0.5], ["B", "4g", 0.3823, 0.8823, 0]], "relaxed_in": "r²SCAN", "starting_structure": "a calculated one from the Alexandria database"}, "ground_state": {"method": "r²SCAN", "program": "dft", "energy_above_hull_meV_per_atom": 112, "magnetic_order": "ferrimagnetic"}, "notes_on_the_results": {"notes": ["The anisotropy is not settled, since spin–orbit coupling cants the spins or mixes the levels too strongly for second variation to hold. Second variation gives K = 60.48 MJ/m³, which isn't given as a value. Spin–orbit coupling is added to the collinear state by second variation. In r²SCAN the spin moments within atomic spheres are Sc −0.35, Mo −1.24, Mn1 2.35, Mn2 2.65, B −0.26 μB. The net spin moment gives μ₀M = 0.91 T. The magnetic atoms are taken to be those of Mo, Mn1 and Mn2. The finest k-mesh has 1,296 points, with 146 empty bands and a smearing of 0.1 eV."]}, "run_times": {"this_calculation": ["r²SCAN single point with force-theorem magnetic anisotropy, 2 runs (20 atoms, 162 k-points, spin-polarised): 97 s (1,296-point k-mesh for the non-self-consistent bands) and 1.9 min on 16 vCPUs.", "pymatgen, Ewald sums of magnetic dipoles: 1 s on 4 vCPUs (Intel Xeon).", "Together these used 57 vCPU-minutes."]}}